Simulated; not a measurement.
{"formula": "Zr3Cu4Sn4", "space_group": "I-42m", "property": "plasma frequency and Fermi velocity", "method": {"name": "r²SCAN", "program": "The DFT code and BoltzTraP2 26.3.1", "known_error": "In our tests on 28 metals, its plasma frequencies missed the measured ones by 13% in the median and were mostly too high, most of all in the magnets Fe and FeSn, at 1.7 and 2.6 times the measured."}, "notes": ["BoltzTraP2 interpolated the bands from 1590 irreducible k-points. The sums over the Fermi surface are at 300 K, without spin–orbit coupling. The plasma frequency is Drude's, unscreened. All electrons are taken to have one mean free path λ, which isn't calculated. Correlations that make electrons heavier are left out."], "caution": "Some of these results are doubtful; see the notes after them.", "structure": {"cell": {"a": 6.153, "c": 12.29}, "sites": [["Zr", "2a", 0, 0, 0], ["Zr", "4d", 0, 0.5, 0.25], ["Cu", "8i", 0.2528, 0.2528, 0.3753], ["Sn", "4c", 0, 0.5, 0], ["Sn", "4e", 0, 0, 0.2593]], "relaxed_in": "r²SCAN", "starting_structure": "a calculated one from the Open Quantum Materials Database"}, "values": {"plasma_frequency_eV": 0.25, "rms_fermi_velocity_1e5_m_per_s": 1.66, "resistivity_times_mean_free_path_1e-16_ohm_m2": null, "lowest_plasma_frequency_eV": 0.24, "highest_plasma_frequency_eV": 0.28, "resistivity_times_mean_free_path_along_best_axis_1e-16_ohm_m2": null, "resistivity_times_mean_free_path_along_worst_axis_1e-16_ohm_m2": null}, "ground_state": {"method": "r²SCAN", "program": "dft", "energy_above_hull_meV_per_atom": 39, "magnetic_order": "none"}, "notes_on_the_results": {"notes": ["The plasma frequency is 0.24 eV in the ab plane and 0.28 along c, with a root mean square of 0.25. On their own k-mesh, these sums have 0.018 states per eV and atom at the Fermi level.", "The resistivity times λ is 1500 × 10⁻¹⁶ Ω m² in the ab plane and 1300 along c, with a harmonic mean of 1400. A product of over 999 isn't given as a value, since it is only rough, and the k-mesh's noise can make it far too low.", "In this method it has few carriers, whose number rests on a slight overlap of the bands, so these figures are only rough.", "The remaining notes are on the crystal's structure and ground state.", "The ground state's bands, in r²SCAN, touch or overlap only slightly, and that functional can close a real gap."]}, "run_times": {"this_property": ["r²SCAN single point with band energies (11 atoms, 200 k-points, bands at 46 k-points): 56 s on 4 vCPUs (Intel Xeon).", "r²SCAN single point with band energies, 7 runs (11 atoms, 200 k-points): from 20 s (bands at 100 k-points) to 81 s (bands at 795 k-points) on 16 vCPUs (Intel Xeon), summing to 6.7 min.", "BoltzTraP2, band interpolation and Boltzmann transport, 4 runs (11 atoms, 7 bands): from 2 s (46 irreducible k-points) to 18 s (1,590 irreducible k-points) on 4 vCPUs (Intel Xeon), summing to 27 s.", "Together these used 1.9 vCPU-hours."]}}